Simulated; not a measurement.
{"formula": "RhSb3", "space_group": "Im-3", "property": "a calculation that gave no result", "of": {"calculation": "the Boltzmann equation for a metal", "settings": {"spin-orbit": false, "functional": "r2SCAN"}}, "method": {"name": "An attempt at harmonic phonons and their coupling to the electrons by linear response in r²SCAN, without spin–orbit coupling, and then at the Boltzmann equation", "program": "dft"}, "caution": "The crystal's structure or ground state is in some doubt; see the notes after the results.", "structure": {"cell": {"a": 9.311}, "sites": [["Rh", "8c", 0.25, 0.25, 0.25], ["Sb", "24g", 0, 0.1543, 0.3397]], "relaxed_in": "r²SCAN", "starting_structure": "a measured one from the Crystallography Open Database"}, "ground_state": {"method": "r²SCAN", "program": "dft", "energy_above_hull_meV_per_atom": 0, "magnetic_order": "none"}, "notes_on_the_results": {"notes": ["No value is given. The calculation couldn't be completed. No larger mesh was tried, by our limits on a calculation's memory and time.", "The remaining notes are on the crystal's structure and ground state.", "The ground state's bands, in r²SCAN, touch or overlap only slightly, and that functional can close a real gap."]}, "run_times": {"this_calculation": ["r²SCAN single point, 2 runs (16 atoms): 10 s (3×3×3 k-mesh) and 23 s (6×6×6 k-mesh) on 4 vCPUs (Intel Xeon).", "r²SCAN relaxation (16 atoms, 5×5×5 k-mesh, 2 steps): 7 s on 16 vCPUs (AMD EPYC).", "r²SCAN DFPT electron–phonon coupling with its ground state, Boltzmann resistivity and Eliashberg equations, stopped by an error (16 atoms, 4×4×4 k-mesh, 2×2×2 q-mesh): 2.8 h on 60 vCPUs (Intel Xeon).", "Together these used 165 vCPU-hours."]}}